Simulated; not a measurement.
{"material": "amorphous Y₀.₉Ga₀.₁O₁.₅ on 4H-SiC", "family": "amorphous insulators on GaN and silicon carbide", "design": {"channel": "4H-SiC", "host": "Y", "guest": "Ga", "share": 0.1, "nitrogen": 0}, "what": "one periodic stack of amorphous Y₀.₉Ga₀.₁O₁.₅ and 4H-SiC(0001), with two interfaces", "formula": "Ga4Y34C120H24O69Si120", "method": "Quenched from the melt with the learned potential PET-MAD, and partly relaxed in r²SCAN with the channel's inner planes held. The barriers use this stack's line-up, HSE06 edges for the channel, and dielectric-dependent PBE0 edges for the vibrating glass. The channel is two mirrored halves, whose backs are capped with hydrogen and face each other across a gap.", "check_against_measurements": {"summary": "Barriers for holes were compared with 18 photoemission values from three groups, mostly of simple oxides on GaN. A change of insulator within one group's values was 0.63 eV off, against 1.03 eV for predicting no change, but among the metal oxides alone it was hardly better than predicting no change. Barriers for electrons failed the same check (1.6 eV off, no better than no change), and oxynitrides, the interface's own dipole and the other properties are unchecked.", "properties": {"barrier for holes": {"bar": "missed, with an error in a change of 0.63 eV, where 0.5 was allowed and predicting no change gives 1.03", "least_change_taken_as_resolved": "0.65 eV"}}, "failed": {"barrier for electrons": "an error in a change of 1.63 eV, against a bar of 0.50 and 1.60 for predicting no change"}}, "known_limit": "Against 12 measured cases on GaN and SiC, ten of this method's conduction edges were within about 0.8 eV, as often high as low. MgO's was about 3 eV too low, and that of an oxide of Al and Ti 1.5 eV too high. So a change in the barrier for electrons between insulators was no better than predicting none.", "caveats": ["By our own rule, a cell is partly crystallised if its cations' strongest Bragg peak is over half a perfect crystal's. Glassy ones have 0.15 to 0.4 of it, and some lie between.", "The hybrid's gaps of these glasses can miss those of real films by about 2 eV either way. Silica's is 9.9 eV against a measured 8.9 (Afanas'ev and Stesmans, 2000), and MgO's barriers on GaN are 2.3 eV for holes and 0.1 for electrons, against a measured 1.2 and 2.8 (Supardan and colleagues, 2019)."], "quench_ps": 13.8, "partly_crystallised": false, "strongest_bragg_peak_of_the_cations": 0.369, "barriers_ev": {"electrons": 0.075, "holes": 2.468}, "r2scan_gap_at_one_k_point_ev": 1.866, "largest_force_left_ev_angstrom": 0.124, "structure_from_learned_potential": {"lattice_angstrom": [[9.228, 5.328, 0.0], [-9.228, 5.328, 0.0], [0.0, 0.0, 45.943]], "sites_fractional": [["Si", 0.0108, 0.5054, 0.5971], ["Si", 0.1694, 0.835, 0.5975], ["Si", 0.0002, 0.9987, 0.5974], ["Si", 0.1642, 0.3304, 0.5947], ["Si", 0.3404, 0.6825, 0.5956], ["Si", 0.3302, 0.1666, 0.5972], ["Si", 0.4938, 0.4996, 0.5981], ["Si", 0.6667, 0.8329, 0.5986], ["Si", 0.5032, 0.0095, 0.5971], ["Si", 0.6769, 0.3371, 0.5982], ["Si", 0.8286, 0.6644, 0.5971], ["Si", 0.8332, 0.1638, 0.5977], ["C", 0.1702, 0.6715, 0.5823], ["C", 0.3336, 0.0025, 0.5833], ["C", 0.1655, 0.1646, 0.5823], ["C", 0.3316, 0.5046, 0.5834], ["C", 0.5076, 0.8432, 0.5828], ["C", 0.5029, 0.3349, 0.5852], ["C", 0.6626, 0.665, 0.5838], ["C", 0.8338, 0.9981, 0.584], ["C", 0.6708, 0.1705, 0.583], ["C", 0.8396, 0.5033, 0.584], ["C", 0.9988, 0.8318, 0.5839], ["C", 0.9986, 0.3329, 0.5829], ["Si", 0.167, 0.6674, 0.5416], ["Si", 0.3333, 0.0004, 0.5421], ["Si", 0.1662, 0.1656, 0.5415], ["Si", 0.3333, 0.5012, 0.5419], ["Si", 0.5018, 0.8355, 0.5419], ["Si", 0.5008, 0.3336, 0.5427], ["Si", 0.6656, 0.6664, 0.5423], ["Si", 0.833, 0.9994, 0.5423], ["Si", 0.6674, 0.1674, 0.542], ["Si", 0.8344, 0.5004, 0.5422], ["Si", 0.9997, 0.833, 0.5423], ["Si", 0.9991, 0.3331, 0.5418], ["C", 0.1667, 0.5, 0.5281], ["C", 0.3333, 0.8333, 0.5281], ["C", 0.1667, 1.0, 0.5281], ["C", 0.3333, 0.3333, 0.5281], ["C", 0.5, 0.6667, 0.5281], ["C", 0.5, 0.1667, 0.5281], ["C", 0.6667, 0.5, 0.5281], ["C", 0.8333, 0.8333, 0.5281], ["C", 0.6667, 1.0, 0.5281], ["C", 0.8333, 0.3333, 0.5281], ["C", 0.0, 0.6667, 0.5281], ["C", 0.0, 0.1667, 0.5281], ["Si", 0.1667, 0.5, 0.4869], ["Si", 0.3333, 0.8333, 0.4869], ["Si", 0.1667, 1.0, 0.4869], ["Si", 0.3333, 0.3333, 0.4869], ["Si", 0.5, 0.6667, 0.4869], ["Si", 0.5, 0.1667, 0.4869], ["Si", 0.6667, 0.5, 0.4869], ["Si", 0.8333, 0.8333, 0.4869], ["Si", 0.6667, 1.0, 0.4869], ["Si", 0.8333, 0.3333, 0.4869], ["Si", 0.0, 0.6667, 0.4869], ["Si", 0.0, 0.1667, 0.4869], ["C", 0.1667, 0.6667, 0.4731], ["C", 0.3333, 0.0, 0.4731], ["C", 0.1667, 0.1667, 0.4731], ["C", 0.3333, 0.5, 0.4731], ["C", 0.5, 0.8333, 0.4731], ["C", 0.5, 0.3333, 0.4731], ["C", 0.6667, 0.6667, 0.4731], ["C", 0.8333, 0.0, 0.4731], ["C", 0.6667, 0.1667, 0.4731], ["C", 0.8333, 0.5, 0.4731], ["C", 0.0, 0.8333, 0.4731], ["C", 0.0, 0.3333, 0.4731], ["Si", 0.1667, 0.6667, 0.4321], ["Si", 0.3333, 0.0, 0.4321], ["Si", 0.1667, 0.1667, 0.4321], ["Si", 0.3333, 0.5, 0.4321], ["Si", 0.5, 0.8333, 0.4321], ["Si", 0.5, 0.3333, 0.4321], ["Si", 0.6667, 0.6667, 0.4321], ["Si", 0.8333, 0.0, 0.4321], ["Si", 0.6667, 0.1667, 0.4321], ["Si", 0.8333, 0.5, 0.4321], ["Si", 0.0, 0.8333, 0.4321], ["Si", 0.0, 0.3333, 0.4321], ["C", 1.0, 0.5, 0.4185], ["C", 0.1667, 0.8333, 0.4185], ["C", 0.0, 0.0, 0.4185], ["C", 0.1667, 0.3333, 0.4185], ["C", 0.3333, 0.6667, 0.4185], ["C", 0.3333, 0.1667, 0.4185], ["C", 0.5, 0.5, 0.4185], ["C", 0.6667, 0.8333, 0.4185], ["C", 0.5, 1.0, 0.4185], ["C", 0.6667, 0.3333, 0.4185], ["C", 0.8333, 0.6667, 0.4185], ["C", 0.8333, 0.1667, 0.4185], ["Si", 1.0, 0.5, 0.3773], ["Si", 0.1667, 0.8333, 0.3773], ["Si", 0.0, 0.0, 0.3773], ["Si", 0.1667, 0.3333, 0.3773], ["Si", 0.3333, 0.6667, 0.3773], ["Si", 0.3333, 0.1667, 0.3773], ["Si", 0.5, 0.5, 0.3773], ["Si", 0.6667, 0.8333, 0.3773], ["Si", 0.5, 1.0, 0.3773], ["Si", 0.6667, 0.3333, 0.3773], ["Si", 0.8333, 0.6667, 0.3773], ["Si", 0.8333, 0.1667, 0.3773], ["C", 0.1667, 0.6667, 0.3635], ["C", 0.3333, 0.0, 0.3635], ["C", 0.1667, 0.1667, 0.3635], ["C", 0.3333, 0.5, 0.3635], ["C", 0.5, 0.8333, 0.3635], ["C", 0.5, 0.3333, 0.3635], ["C", 0.6667, 0.6667, 0.3635], ["C", 0.8333, 0.0, 0.3635], ["C", 0.6667, 0.1667, 0.3635], ["C", 0.8333, 0.5, 0.3635], ["C", 0.0, 0.8333, 0.3635], ["C", 0.0, 0.3333, 0.3635], ["H", 0.1667, 0.6667, 0.3403], ["H", 0.3333, 0.0, 0.3403], ["H", 0.1667, 0.1667, 0.3403], ["H", 0.3333, 0.5, 0.3403], ["H", 0.5, 0.8333, 0.3403], ["H", 0.5, 0.3333, 0.3403], ["H", 0.6667, 0.6667, 0.3403], ["H", 0.8333, 0.0, 0.3403], ["H", 0.6667, 0.1667, 0.3403], ["H", 0.8333, 0.5, 0.3403], ["H", 0.0, 0.8333, 0.3403], ["H", 0.0, 0.3333, 0.3403], ["Si", 0.9954, 0.4931, 0.9985], ["Si", 0.1626, 0.835, 0.9984], ["Si", 0.0013, 0.0036, 0.0012], ["Si", 0.1596, 0.3311, 0.0007], ["Si", 0.3313, 0.6666, 0.0074], ["Si", 0.3315, 0.1696, 0.0001], ["Si", 0.5015, 0.5004, 0.9976], ["Si", 0.663, 0.8301, 0.998], ["Si", 0.4921, 0.9979, 0.9983], ["Si", 0.6639, 0.3348, 0.9973], ["Si", 0.8334, 0.671, 0.9982], ["Si", 0.8261, 0.162, 0.9992], ["C", 0.1623, 0.6648, 0.0124], ["C", 0.3293, 0.0, 0.0131], ["C", 0.1668, 0.1702, 0.0147], ["C", 0.3317, 0.4986, 0.0127], ["C", 0.4986, 0.8341, 0.0134], ["C", 0.4997, 0.335, 0.0131], ["C", 0.6651, 0.6665, 0.0127], ["C", 0.8287, 0.9973, 0.013], ["C", 0.661, 0.1653, 0.0122], ["C", 0.8327, 0.5013, 0.0119], ["C", 0.9984, 0.8341, 0.0137], ["C", 0.9939, 0.3297, 0.0138], ["Si", 0.165, 0.6664, 0.055], ["Si", 0.3327, 0.0005, 0.0543], ["Si", 0.1667, 0.1671, 0.0552], ["Si", 0.3336, 0.4991, 0.0552], ["Si", 0.5008, 0.8344, 0.0552], ["Si", 0.5008, 0.3339, 0.0542], ["Si", 0.667, 0.6667, 0.054], ["Si", 0.8323, 0.9992, 0.0544], ["Si", 0.6654, 0.1669, 0.0539], ["Si", 0.8327, 0.4999, 0.0538], ["Si", 0.9996, 0.8334, 0.0545], ["Si", 0.998, 0.332, 0.0548], ["C", 0.1667, 0.5, 0.0684], ["C", 0.3333, 0.8333, 0.0684], ["C", 0.1667, 1.0, 0.0684], ["C", 0.3333, 0.3333, 0.0684], ["C", 0.5, 0.6667, 0.0684], ["C", 0.5, 0.1667, 0.0684], ["C", 0.6667, 0.5, 0.0684], ["C", 0.8333, 0.8333, 0.0684], ["C", 0.6667, 1.0, 0.0684], ["C", 0.8333, 0.3333, 0.0684], ["C", 0.0, 0.6667, 0.0684], ["C", 0.0, 0.1667, 0.0684], ["Si", 0.1667, 0.5, 0.1096], ["Si", 0.3333, 0.8333, 0.1096], ["Si", 0.1667, 1.0, 0.1096], ["Si", 0.3333, 0.3333, 0.1096], ["Si", 0.5, 0.6667, 0.1096], ["Si", 0.5, 0.1667, 0.1096], ["Si", 0.6667, 0.5, 0.1096], ["Si", 0.8333, 0.8333, 0.1096], ["Si", 0.6667, 1.0, 0.1096], ["Si", 0.8333, 0.3333, 0.1096], ["Si", 0.0, 0.6667, 0.1096], ["Si", 0.0, 0.1667, 0.1096], ["C", 0.1667, 0.6667, 0.1233], ["C", 0.3333, 0.0, 0.1233], ["C", 0.1667, 0.1667, 0.1233], ["C", 0.3333, 0.5, 0.1233], ["C", 0.5, 0.8333, 0.1233], ["C", 0.5, 0.3333, 0.1233], ["C", 0.6667, 0.6667, 0.1233], ["C", 0.8333, 0.0, 0.1233], ["C", 0.6667, 0.1667, 0.1233], ["C", 0.8333, 0.5, 0.1233], ["C", 0.0, 0.8333, 0.1233], ["C", 0.0, 0.3333, 0.1233], ["Si", 0.1667, 0.6667, 0.1644], ["Si", 0.3333, 0.0, 0.1644], ["Si", 0.1667, 0.1667, 0.1644], ["Si", 0.3333, 0.5, 0.1644], ["Si", 0.5, 0.8333, 0.1644], ["Si", 0.5, 0.3333, 0.1644], ["Si", 0.6667, 0.6667, 0.1644], ["Si", 0.8333, 0.0, 0.1644], ["Si", 0.6667, 0.1667, 0.1644], ["Si", 0.8333, 0.5, 0.1644], ["Si", 0.0, 0.8333, 0.1644], ["Si", 0.0, 0.3333, 0.1644], ["C", 1.0, 0.5, 0.178], ["C", 0.1667, 0.8333, 0.178], ["C", 0.0, 0.0, 0.178], ["C", 0.1667, 0.3333, 0.178], ["C", 0.3333, 0.6667, 0.178], ["C", 0.3333, 0.1667, 0.178], ["C", 0.5, 0.5, 0.178], ["C", 0.6667, 0.8333, 0.178], ["C", 0.5, 1.0, 0.178], ["C", 0.6667, 0.3333, 0.178], ["C", 0.8333, 0.6667, 0.178], ["C", 0.8333, 0.1667, 0.178], ["Si", 1.0, 0.5, 0.2192], ["Si", 0.1667, 0.8333, 0.2192], ["Si", 0.0, 0.0, 0.2192], ["Si", 0.1667, 0.3333, 0.2192], ["Si", 0.3333, 0.6667, 0.2192], ["Si", 0.3333, 0.1667, 0.2192], ["Si", 0.5, 0.5, 0.2192], ["Si", 0.6667, 0.8333, 0.2192], ["Si", 0.5, 1.0, 0.2192], ["Si", 0.6667, 0.3333, 0.2192], ["Si", 0.8333, 0.6667, 0.2192], ["Si", 0.8333, 0.1667, 0.2192], ["C", 0.1667, 0.6667, 0.2329], ["C", 0.3333, 0.0, 0.2329], ["C", 0.1667, 0.1667, 0.2329], ["C", 0.3333, 0.5, 0.2329], ["C", 0.5, 0.8333, 0.2329], ["C", 0.5, 0.3333, 0.2329], ["C", 0.6667, 0.6667, 0.2329], ["C", 0.8333, 0.0, 0.2329], ["C", 0.6667, 0.1667, 0.2329], ["C", 0.8333, 0.5, 0.2329], ["C", 0.0, 0.8333, 0.2329], ["C", 0.0, 0.3333, 0.2329], ["H", 0.1667, 0.6667, 0.2562], ["H", 0.3333, 0.0, 0.2562], ["H", 0.1667, 0.1667, 0.2562], ["H", 0.3333, 0.5, 0.2562], ["H", 0.5, 0.8333, 0.2562], ["H", 0.5, 0.3333, 0.2562], ["H", 0.6667, 0.6667, 0.2562], ["H", 0.8333, 0.0, 0.2562], ["H", 0.6667, 0.1667, 0.2562], ["H", 0.8333, 0.5, 0.2562], ["H", 0.0, 0.8333, 0.2562], ["H", 0.0, 0.3333, 0.2562], ["O", 0.1407, 0.8907, 0.7926], ["O", 0.696, 0.0571, 0.8821], ["O", 0.8513, 0.3634, 0.7072], ["Y", 0.9205, 0.1457, 0.7811], ["O", 0.0179, 0.9663, 0.8595], ["O", 0.8117, 0.6592, 0.633], ["O", 0.6061, 0.3065, 0.7447], ["O", 0.1561, 0.8262, 0.9636], ["O", 0.1799, 0.0395, 0.915], ["O", 0.4403, 0.6568, 0.6863], ["Y", 0.3119, 0.4389, 0.796], ["Y", 0.9974, 0.8118, 0.6583], ["O", 0.0745, 0.9718, 0.6958], ["O", 0.834, 0.7136, 0.6951], ["Y", 0.0181, 0.4196, 0.8311], ["O", 0.0071, 0.2605, 0.8614], ["Ga", 0.2822, 0.0882, 0.791], ["Y", 0.5341, 0.889, 0.6635], ["O", 0.3177, 0.1674, 0.6331], ["O", 0.3293, 0.2034, 0.6931], ["O", 0.2548, 0.509, 0.835], ["O", 0.5963, 0.4284, 0.689], ["Y", 0.1679, 0.1935, 0.8794], ["O", 0.4296, 0.7725, 0.9134], ["Y", 0.2712, 0.5206, 0.6543], ["Y", 0.3562, 0.7002, 0.8656], ["O", 0.7445, 0.8455, 0.9083], ["O", 0.0634, 0.6387, 0.8296], ["O", 0.5285, 0.4413, 0.8048], ["Y", 0.0542, 0.7809, 0.8636], ["O", 0.9937, 0.474, 0.9629], ["O", 0.4886, 0.6966, 0.7841], ["Y", 0.0698, 0.6665, 0.7809], ["O", 0.7887, 0.7155, 0.8321], ["O", 0.3277, 0.1785, 0.9646], ["Y", 0.8636, 0.9173, 0.7207], ["O", 0.7195, 0.1546, 0.7773], ["O", 0.6546, 0.4968, 0.9057], ["Y", 0.6662, 0.1156, 0.7283], ["O", 0.8366, 0.5584, 0.7721], ["Ga", 0.9784, 0.2964, 0.941], ["O", 0.4306, 0.2589, 0.8672], ["Y", 0.2851, 0.0069, 0.7173], ["O", 0.6482, 0.8262, 0.9627], ["Y", 0.4923, 0.0826, 0.8626], ["Y", 0.4837, 0.2867, 0.9255], ["Y", 0.0703, 0.3987, 0.7298], ["O", 0.4877, 0.0533, 0.693], ["O", 0.4966, 0.0946, 0.9107], ["Y", 0.5022, 0.2202, 0.6614], ["O", 0.5304, 0.6422, 0.8712], ["O", 0.4746, 0.9195, 0.7493], ["Ga", 0.8394, 0.2427, 0.8773], ["O", 0.8404, 0.6837, 0.9625], ["O", 0.8323, 0.1571, 0.6333], ["Y", 0.8486, 0.519, 0.9323], ["O", 0.2922, 0.4437, 0.7459], ["O", 0.1688, 0.8308, 0.6328], ["O", 0.5071, 0.03, 0.6326], ["O", 0.3545, 0.7145, 0.6309], ["Y", 0.9702, 0.9282, 0.8131], ["Y", 0.555, 0.9363, 0.7958], ["Y", 0.7726, 0.5132, 0.7226], ["O", 0.163, 0.1714, 0.8021], ["Y", 0.5449, 0.6409, 0.9236], ["O", 0.7655, 0.3132, 0.846], ["O", 0.6074, 0.599, 0.7386], ["O", 0.8876, 0.349, 0.9114], ["O", 0.1719, 0.6389, 0.7406], ["Y", 0.4353, 0.3607, 0.7286], ["O", 0.038, 0.5091, 0.633], ["Ga", 0.1793, 0.1906, 0.9421], ["O", 0.6796, 0.9316, 0.7032], ["Y", 0.6481, 0.3134, 0.7908], ["O", 0.0054, 0.9941, 0.6337], ["O", 0.0473, 0.389, 0.7848], ["Y", 0.429, 0.6966, 0.7366], ["O", 0.1472, 0.3272, 0.965], ["Y", 0.639, 0.9884, 0.9297], ["O", 0.4786, 0.9796, 0.9633], ["O", 0.659, 0.823, 0.6347], ["Y", 0.5937, 0.4857, 0.8579], ["Y", 0.8926, 0.3368, 0.6604], ["O", 0.6996, 0.3399, 0.6341], ["O", 0.0198, 0.0224, 0.9663], ["Y", 0.7181, 0.8752, 0.8605], ["Y", 0.9446, 0.8805, 0.929], ["O", 0.5106, 0.8815, 0.8419], ["O", 0.1614, 0.3188, 0.63], ["O", 0.3101, 0.1419, 0.7524], ["O", 0.498, 0.5019, 0.9627], ["O", 0.8648, 0.8897, 0.7675], ["O", 0.4526, 0.1065, 0.8078], ["O", 0.82, 0.1579, 0.9632], ["O", 0.9191, 0.1513, 0.7348], ["O", 0.9931, 0.7174, 0.9072], ["Y", 0.6342, 0.6281, 0.6669], ["Y", 0.2922, 0.9012, 0.9251], ["O", 0.3146, 0.3408, 0.9148], ["O", 0.4707, 0.497, 0.634], ["O", 0.7894, 0.9853, 0.8154], ["O", 0.2795, 0.8687, 0.8744], ["Y", 0.6822, 0.6621, 0.7839], ["Y", 0.149, 0.1698, 0.6645], ["O", 0.0177, 0.1693, 0.9186], ["O", 0.1028, 0.3539, 0.6841], ["O", 0.6639, 0.3452, 0.9617]]}, "structure_after_r2scan": {"lattice_angstrom": [[9.228, 5.328, 0.0], [-9.228, 5.328, 0.0], [0.0, 0.0, 45.943]], "sites_fractional": [["Si", 0.0091, 0.5043, 0.5971], ["Si", 0.1704, 0.8343, 0.5974], ["Si", 0.0005, 0.9984, 0.597], ["Si", 0.1646, 0.3308, 0.5949], ["Si", 0.3398, 0.68, 0.5959], ["Si", 0.3316, 0.1663, 0.5969], ["Si", 0.4951, 0.4983, 0.5978], ["Si", 0.6677, 0.8312, 0.5981], ["Si", 0.5032, 0.0072, 0.5971], ["Si", 0.677, 0.3357, 0.598], ["Si", 0.8288, 0.6631, 0.5966], ["Si", 0.8328, 0.1627, 0.5974], ["C", 0.1703, 0.6702, 0.5825], ["C", 0.3342, 0.0017, 0.5833], ["C", 0.1663, 0.165, 0.5825], ["C", 0.3324, 0.5034, 0.5835], ["C", 0.5069, 0.841, 0.583], ["C", 0.5034, 0.334, 0.585], ["C", 0.6631, 0.6637, 0.5834], ["C", 0.8341, 0.9975, 0.5837], ["C", 0.6702, 0.1689, 0.5829], ["C", 0.8389, 0.5022, 0.5837], ["C", 0.9995, 0.8313, 0.5839], ["C", 0.9987, 0.3324, 0.583], ["Si", 0.167, 0.6672, 0.5417], ["Si", 0.3334, 0.0002, 0.542], ["Si", 0.1663, 0.1657, 0.5416], ["Si", 0.3333, 0.5011, 0.542], ["Si", 0.5017, 0.8352, 0.5419], ["Si", 0.501, 0.3335, 0.5426], ["Si", 0.6656, 0.6661, 0.5421], ["Si", 0.8331, 0.9993, 0.5422], ["Si", 0.6673, 0.1671, 0.542], ["Si", 0.8344, 0.5001, 0.5421], ["Si", 0.9998, 0.8328, 0.5422], ["Si", 0.9991, 0.3331, 0.5419], ["C", 0.1667, 0.5, 0.5281], ["C", 0.3333, 0.8333, 0.5281], ["C", 0.1667, 1.0, 0.5281], ["C", 0.3333, 0.3333, 0.5281], ["C", 0.5, 0.6667, 0.5281], ["C", 0.5, 0.1667, 0.5281], ["C", 0.6667, 0.5, 0.5281], ["C", 0.8333, 0.8333, 0.5281], ["C", 0.6667, 1.0, 0.5281], ["C", 0.8333, 0.3333, 0.5281], ["C", 0.0, 0.6667, 0.5281], ["C", 0.0, 0.1667, 0.5281], ["Si", 0.1667, 0.5, 0.4869], ["Si", 0.3333, 0.8333, 0.4869], ["Si", 0.1667, 1.0, 0.4869], ["Si", 0.3333, 0.3333, 0.4869], ["Si", 0.5, 0.6667, 0.4869], ["Si", 0.5, 0.1667, 0.4869], ["Si", 0.6667, 0.5, 0.4869], ["Si", 0.8333, 0.8333, 0.4869], ["Si", 0.6667, 1.0, 0.4869], ["Si", 0.8333, 0.3333, 0.4869], ["Si", 0.0, 0.6667, 0.4869], ["Si", 0.0, 0.1667, 0.4869], ["C", 0.1667, 0.6667, 0.4731], ["C", 0.3333, 0.0, 0.4731], ["C", 0.1667, 0.1667, 0.4731], ["C", 0.3333, 0.5, 0.4731], ["C", 0.5, 0.8333, 0.4731], ["C", 0.5, 0.3333, 0.4731], ["C", 0.6667, 0.6667, 0.4731], ["C", 0.8333, 0.0, 0.4731], ["C", 0.6667, 0.1667, 0.4731], ["C", 0.8333, 0.5, 0.4731], ["C", 0.0, 0.8333, 0.4731], ["C", 0.0, 0.3333, 0.4731], ["Si", 0.1667, 0.6667, 0.4321], ["Si", 0.3333, 0.0, 0.4321], ["Si", 0.1667, 0.1667, 0.4321], ["Si", 0.3333, 0.5, 0.4321], ["Si", 0.5, 0.8333, 0.4321], ["Si", 0.5, 0.3333, 0.4321], ["Si", 0.6667, 0.6667, 0.4321], ["Si", 0.8333, 0.0, 0.4321], ["Si", 0.6667, 0.1667, 0.4321], ["Si", 0.8333, 0.5, 0.4321], ["Si", 0.0, 0.8333, 0.4321], ["Si", 0.0, 0.3333, 0.4321], ["C", 1.0, 0.5, 0.4185], ["C", 0.1667, 0.8333, 0.4185], ["C", 0.0, 0.0, 0.4185], ["C", 0.1667, 0.3333, 0.4185], ["C", 0.3333, 0.6667, 0.4185], ["C", 0.3333, 0.1667, 0.4185], ["C", 0.5, 0.5, 0.4185], ["C", 0.6667, 0.8333, 0.4185], ["C", 0.5, 1.0, 0.4185], ["C", 0.6667, 0.3333, 0.4185], ["C", 0.8333, 0.6667, 0.4185], ["C", 0.8333, 0.1667, 0.4185], ["Si", 1.0, 0.5, 0.3773], ["Si", 0.1667, 0.8333, 0.3773], ["Si", 0.0, 0.0, 0.3773], ["Si", 0.1667, 0.3333, 0.3773], ["Si", 0.3333, 0.6667, 0.3773], ["Si", 0.3333, 0.1667, 0.3773], ["Si", 0.5, 0.5, 0.3773], ["Si", 0.6667, 0.8333, 0.3773], ["Si", 0.5, 1.0, 0.3773], ["Si", 0.6667, 0.3333, 0.3773], ["Si", 0.8333, 0.6667, 0.3773], ["Si", 0.8333, 0.1667, 0.3773], ["C", 0.1667, 0.6667, 0.3635], ["C", 0.3333, 0.0, 0.3635], ["C", 0.1667, 0.1667, 0.3635], ["C", 0.3333, 0.5, 0.3635], ["C", 0.5, 0.8333, 0.3635], ["C", 0.5, 0.3333, 0.3635], ["C", 0.6667, 0.6667, 0.3635], ["C", 0.8333, 0.0, 0.3635], ["C", 0.6667, 0.1667, 0.3635], ["C", 0.8333, 0.5, 0.3635], ["C", 0.0, 0.8333, 0.3635], ["C", 0.0, 0.3333, 0.3635], ["H", 0.1667, 0.6667, 0.3403], ["H", 0.3333, 0.0, 0.3403], ["H", 0.1667, 0.1667, 0.3403], ["H", 0.3333, 0.5, 0.3403], ["H", 0.5, 0.8333, 0.3403], ["H", 0.5, 0.3333, 0.3403], ["H", 0.6667, 0.6667, 0.3403], ["H", 0.8333, 0.0, 0.3403], ["H", 0.6667, 0.1667, 0.3403], ["H", 0.8333, 0.5, 0.3403], ["H", 0.0, 0.8333, 0.3403], ["H", 0.0, 0.3333, 0.3403], ["Si", 0.9966, 0.4921, 0.9986], ["Si", 0.1625, 0.8341, 0.9983], ["Si", 0.0017, 0.0029, 0.0009], ["Si", 0.1608, 0.3303, 0.0007], ["Si", 0.3318, 0.6658, 0.0072], ["Si", 0.3321, 0.1681, 1.0], ["Si", 0.5014, 0.4988, 0.9978], ["Si", 0.6635, 0.8286, 0.9984], ["Si", 0.4925, 0.9957, 0.9985], ["Si", 0.6639, 0.3327, 0.9974], ["Si", 0.8329, 0.6686, 0.9982], ["Si", 0.8273, 0.1614, 0.9992], ["C", 0.1629, 0.6643, 0.0123], ["C", 0.3297, 0.9988, 0.013], ["C", 0.1673, 0.1689, 0.0146], ["C", 0.3319, 0.4979, 0.0128], ["C", 0.4991, 0.8327, 0.0137], ["C", 0.4998, 0.3334, 0.013], ["C", 0.6653, 0.6649, 0.0128], ["C", 0.8296, 0.9969, 0.013], ["C", 0.6618, 0.1639, 0.0121], ["C", 0.8331, 0.4997, 0.0118], ["C", 0.9981, 0.8331, 0.0134], ["C", 0.9948, 0.3287, 0.0138], ["Si", 0.1652, 0.6664, 0.055], ["Si", 0.3327, 0.0003, 0.0542], ["Si", 0.1668, 0.1669, 0.055], ["Si", 0.3336, 0.4991, 0.0552], ["Si", 0.5007, 0.8339, 0.0553], ["Si", 0.5008, 0.3336, 0.0541], ["Si", 0.6671, 0.6663, 0.054], ["Si", 0.8325, 0.9991, 0.0543], ["Si", 0.6654, 0.1665, 0.0538], ["Si", 0.8328, 0.4996, 0.0537], ["Si", 0.9995, 0.8333, 0.0544], ["Si", 0.9981, 0.3318, 0.0547], ["C", 0.1667, 0.5, 0.0684], ["C", 0.3333, 0.8333, 0.0684], ["C", 0.1667, 1.0, 0.0684], ["C", 0.3333, 0.3333, 0.0684], ["C", 0.5, 0.6667, 0.0684], ["C", 0.5, 0.1667, 0.0684], ["C", 0.6667, 0.5, 0.0684], ["C", 0.8333, 0.8333, 0.0684], ["C", 0.6667, 1.0, 0.0684], ["C", 0.8333, 0.3333, 0.0684], ["C", 0.0, 0.6667, 0.0684], ["C", 0.0, 0.1667, 0.0684], ["Si", 0.1667, 0.5, 0.1096], ["Si", 0.3333, 0.8333, 0.1096], ["Si", 0.1667, 1.0, 0.1096], ["Si", 0.3333, 0.3333, 0.1096], ["Si", 0.5, 0.6667, 0.1096], ["Si", 0.5, 0.1667, 0.1096], ["Si", 0.6667, 0.5, 0.1096], ["Si", 0.8333, 0.8333, 0.1096], ["Si", 0.6667, 1.0, 0.1096], ["Si", 0.8333, 0.3333, 0.1096], ["Si", 0.0, 0.6667, 0.1096], ["Si", 0.0, 0.1667, 0.1096], ["C", 0.1667, 0.6667, 0.1233], ["C", 0.3333, 0.0, 0.1233], ["C", 0.1667, 0.1667, 0.1233], ["C", 0.3333, 0.5, 0.1233], ["C", 0.5, 0.8333, 0.1233], ["C", 0.5, 0.3333, 0.1233], ["C", 0.6667, 0.6667, 0.1233], ["C", 0.8333, 0.0, 0.1233], ["C", 0.6667, 0.1667, 0.1233], ["C", 0.8333, 0.5, 0.1233], ["C", 0.0, 0.8333, 0.1233], ["C", 0.0, 0.3333, 0.1233], ["Si", 0.1667, 0.6667, 0.1644], ["Si", 0.3333, 0.0, 0.1644], ["Si", 0.1667, 0.1667, 0.1644], ["Si", 0.3333, 0.5, 0.1644], ["Si", 0.5, 0.8333, 0.1644], ["Si", 0.5, 0.3333, 0.1644], ["Si", 0.6667, 0.6667, 0.1644], ["Si", 0.8333, 0.0, 0.1644], ["Si", 0.6667, 0.1667, 0.1644], ["Si", 0.8333, 0.5, 0.1644], ["Si", 0.0, 0.8333, 0.1644], ["Si", 0.0, 0.3333, 0.1644], ["C", 1.0, 0.5, 0.178], ["C", 0.1667, 0.8333, 0.178], ["C", 0.0, 0.0, 0.178], ["C", 0.1667, 0.3333, 0.178], ["C", 0.3333, 0.6667, 0.178], ["C", 0.3333, 0.1667, 0.178], ["C", 0.5, 0.5, 0.178], ["C", 0.6667, 0.8333, 0.178], ["C", 0.5, 1.0, 0.178], ["C", 0.6667, 0.3333, 0.178], ["C", 0.8333, 0.6667, 0.178], ["C", 0.8333, 0.1667, 0.178], ["Si", 1.0, 0.5, 0.2192], ["Si", 0.1667, 0.8333, 0.2192], ["Si", 0.0, 0.0, 0.2192], ["Si", 0.1667, 0.3333, 0.2192], ["Si", 0.3333, 0.6667, 0.2192], ["Si", 0.3333, 0.1667, 0.2192], ["Si", 0.5, 0.5, 0.2192], ["Si", 0.6667, 0.8333, 0.2192], ["Si", 0.5, 1.0, 0.2192], ["Si", 0.6667, 0.3333, 0.2192], ["Si", 0.8333, 0.6667, 0.2192], ["Si", 0.8333, 0.1667, 0.2192], ["C", 0.1667, 0.6667, 0.2329], ["C", 0.3333, 0.0, 0.2329], ["C", 0.1667, 0.1667, 0.2329], ["C", 0.3333, 0.5, 0.2329], ["C", 0.5, 0.8333, 0.2329], ["C", 0.5, 0.3333, 0.2329], ["C", 0.6667, 0.6667, 0.2329], ["C", 0.8333, 0.0, 0.2329], ["C", 0.6667, 0.1667, 0.2329], ["C", 0.8333, 0.5, 0.2329], ["C", 0.0, 0.8333, 0.2329], ["C", 0.0, 0.3333, 0.2329], ["H", 0.1667, 0.6667, 0.2562], ["H", 0.3333, 0.0, 0.2562], ["H", 0.1667, 0.1667, 0.2562], ["H", 0.3333, 0.5, 0.2562], ["H", 0.5, 0.8333, 0.2562], ["H", 0.5, 0.3333, 0.2562], ["H", 0.6667, 0.6667, 0.2562], ["H", 0.8333, 0.0, 0.2562], ["H", 0.6667, 0.1667, 0.2562], ["H", 0.8333, 0.5, 0.2562], ["H", 0.0, 0.8333, 0.2562], ["H", 0.0, 0.3333, 0.2562], ["O", 0.149, 0.8772, 0.7923], ["O", 0.6974, 0.0502, 0.8828], ["O", 0.8634, 0.3613, 0.7081], ["Y", 0.9322, 0.1431, 0.7832], ["O", 0.0257, 0.9572, 0.8589], ["O", 0.8127, 0.6567, 0.6326], ["O", 0.6167, 0.2998, 0.7461], ["O", 0.1528, 0.8254, 0.9633], ["O", 0.184, 0.0326, 0.9149], ["O", 0.4585, 0.66, 0.6873], ["Y", 0.3241, 0.4294, 0.798], ["Y", 0.9979, 0.8095, 0.6571], ["O", 0.0772, 0.9691, 0.6947], ["O", 0.8392, 0.7086, 0.6956], ["Y", 0.033, 0.4134, 0.8333], ["O", 0.9973, 0.2305, 0.8596], ["Ga", 0.2913, 0.0747, 0.7909], ["Y", 0.5513, 0.8927, 0.6632], ["O", 0.3221, 0.168, 0.6329], ["O", 0.3331, 0.1992, 0.6928], ["O", 0.2645, 0.4863, 0.8392], ["O", 0.6023, 0.4207, 0.6898], ["Y", 0.171, 0.1859, 0.8791], ["O", 0.4409, 0.7681, 0.914], ["Y", 0.2856, 0.5213, 0.6553], ["Y", 0.3684, 0.6925, 0.8671], ["O", 0.7602, 0.846, 0.9093], ["O", 0.0856, 0.6342, 0.831], ["O", 0.5391, 0.4313, 0.8059], ["Y", 0.062, 0.7723, 0.8641], ["O", 0.9969, 0.4726, 0.963], ["O", 0.4905, 0.6759, 0.7866], ["Y", 0.081, 0.6516, 0.7821], ["O", 0.8036, 0.7036, 0.8318], ["O", 0.3283, 0.1751, 0.9644], ["Y", 0.8741, 0.9192, 0.7204], ["O", 0.732, 0.1494, 0.7786], ["O", 0.6592, 0.4899, 0.9063], ["Y", 0.6763, 0.1109, 0.729], ["O", 0.8493, 0.5518, 0.7726], ["Ga", 0.984, 0.2959, 0.9411], ["O", 0.4399, 0.2518, 0.8674], ["Y", 0.2834, 0.001, 0.7148], ["O", 0.6496, 0.8234, 0.9632], ["Y", 0.4944, 0.0705, 0.8634], ["Y", 0.4853, 0.281, 0.9258], ["Y", 0.0778, 0.3884, 0.7301], ["O", 0.4922, 0.048, 0.6939], ["O", 0.5013, 0.0895, 0.9113], ["Y", 0.5058, 0.2132, 0.6609], ["O", 0.549, 0.644, 0.8718], ["O", 0.5093, 0.9043, 0.7499], ["Ga", 0.8422, 0.2336, 0.8772], ["O", 0.8384, 0.6774, 0.9624], ["O", 0.8302, 0.154, 0.633], ["Y", 0.8499, 0.5112, 0.9328], ["O", 0.2974, 0.4269, 0.7475], ["O", 0.1719, 0.8325, 0.6328], ["O", 0.5084, 0.0255, 0.6327], ["O", 0.3551, 0.709, 0.6314], ["Y", 0.9783, 0.9154, 0.8124], ["Y", 0.5706, 0.9256, 0.7967], ["Y", 0.7795, 0.5074, 0.7234], ["O", 0.1731, 0.159, 0.802], ["Y", 0.5622, 0.6427, 0.9247], ["O", 0.778, 0.3115, 0.8457], ["O", 0.61, 0.5835, 0.7401], ["O", 0.8983, 0.3493, 0.9102], ["O", 0.1871, 0.6295, 0.742], ["Y", 0.4433, 0.348, 0.7298], ["O", 0.0311, 0.5079, 0.6331], ["Ga", 0.1815, 0.189, 0.9421], ["O", 0.715, 0.9593, 0.699], ["Y", 0.6604, 0.3046, 0.7926], ["O", 0.0064, 0.9938, 0.6333], ["O", 0.06, 0.3877, 0.7873], ["Y", 0.4326, 0.6761, 0.7383], ["O", 0.1503, 0.3261, 0.9649], ["Y", 0.6448, 0.9852, 0.9308], ["O", 0.4791, 0.9737, 0.9635], ["O", 0.6624, 0.8185, 0.634], ["Y", 0.602, 0.4786, 0.8586], ["Y", 0.8993, 0.3329, 0.6604], ["O", 0.6993, 0.3379, 0.6339], ["O", 0.021, 0.022, 0.966], ["Y", 0.7336, 0.8749, 0.8618], ["Y", 0.957, 0.8717, 0.9303], ["O", 0.519, 0.8734, 0.8425], ["O", 0.1621, 0.3222, 0.6304], ["O", 0.3174, 0.1244, 0.752], ["O", 0.4983, 0.4983, 0.9628], ["O", 0.8687, 0.8783, 0.7673], ["O", 0.4611, 0.0956, 0.8079], ["O", 0.8233, 0.1579, 0.9631], ["O", 0.933, 0.1489, 0.7372], ["O", 0.9986, 0.7073, 0.9074], ["Y", 0.641, 0.6197, 0.6668], ["Y", 0.2988, 0.8971, 0.9259], ["O", 0.3175, 0.3327, 0.9143], ["O", 0.4743, 0.4947, 0.6339], ["O", 0.7953, 0.9703, 0.8154], ["O", 0.2879, 0.8608, 0.8753], ["Y", 0.691, 0.6508, 0.7849], ["Y", 0.1534, 0.1686, 0.6634], ["O", 0.0247, 0.1721, 0.918], ["O", 0.114, 0.3524, 0.6847], ["O", 0.6645, 0.3402, 0.9618]]}, "definitions": "The barrier for holes is the channel's valence edge less the insulator's, and that for electrons is the insulator's conduction edge less the channel's. By our own rule, the glass's valence edge passes over one filled level for every 20 anions, which in oxides usually puts it 0.2 to 0.7 eV under the highest, and with nitrogen can put it further. Its conduction edge passes over up to as many empty levels that are spread over fewer than ten atoms.", "run_times": ["r²SCAN and HSE06 on the channel's crystal (8 atoms): 8 s on 16 vCPUs (Intel Xeon).", "melt, quench and vibrations of the glass with PET-MAD, 6 runs (100 atoms): 735 to 2,559 s each on 4 vCPUs (AMD EPYC, Intel Xeon).", "r²SCAN relaxation of the glass in the DFT code, 6 runs (100 atoms): 115 to 402 s each on 16 vCPUs (AMD EPYC, Intel Xeon).", "levels of the glass in the DFT code, once with HSE06 and twice with dielectric-dependent PBE0, 6 runs (100 atoms): 218 to 368 s each on 16 vCPUs (AMD EPYC).", "melt and quench of the insulator on the channel with PET-MAD, 10 runs (275 atoms): 762 to 2,189 s each on 16 vCPUs (AMD EPYC, Intel Xeon).", "r²SCAN relaxation of the stack in the DFT code, 10 runs (371 atoms): 197 to 675 s each on 16 vCPUs (AMD EPYC, Intel Xeon)."]}